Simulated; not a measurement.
{"formula": "Sc3Zr2", "space_group": "C2/m", "property": "Bader charges", "method": {"name": "r²SCAN, with Bader's analysis of the density", "program": "our DFT code", "known_error": "In our tests on over 100 crystals, our DFT code's and VASP's mean charges of an element differed by 0.01 e in the median, and by about 0.3 e at most, in perchlorates, where our DFT code's match a calculation with all the electrons."}, "notes": ["Sites are numbered by element in the order of the structure's list, and are given only where an element's atoms differ by 0.05 e or more.", "A Bader charge is not an oxidation state: in a salt it's usually smaller, and in an alloy it also counts how the atoms share the space.", "Our own script averages the atoms' charges, and gives any maximum of the density on a bond between two like atoms of a non-metal or metalloid to those atoms.", "Electrons between the atoms, as in an electride, count as an atom's unless the density has a maximum there.", "The remaining notes are on the crystal's structure and ground state.", "r²SCAN can give a metal moments that are too large, or that the real one lacks, and can choose the wrong order."], "caution": "The crystal's structure or ground state is in some doubt; see the notes after the results.", "structure": {"cell": {"a": 15.475, "b": 3.204, "c": 10.317, "beta": 108.88}, "sites": [["Sc", "4i", 0.0614, 0, 0.1608], ["Sc", "4i", 0.2457, 0, 0.7473], ["Sc", "4i", 0.3579, 0, 0.0678], ["Zr", "4i", 0.0478, 0, 0.6422], ["Zr", "4i", 0.35, 0, 0.5356]], "relaxed_in": "r²SCAN", "starting_structure": "a calculated one from the Alexandria database"}, "values": {"mean_charges_e": {"Sc": 0.52, "Zr": -0.79}, "charges_of_unlike_sites_e": {"Sc1": 0.38, "Sc2": 0.31, "Sc3": 0.88, "Zr1": -1.34, "Zr2": -0.23}, "mean_basin_volumes_Å3": {"Sc": 20.4, "Zr": 29.9}}, "ground_state": {"method": "r²SCAN", "program": "our DFT code", "energy_above_hull_meV_per_atom": 36, "magnetic_order": "ferromagnetic", "kind_of_order_is_decided_in_this_method": false}, "notes_on_the_results": {"notes": ["The remaining notes are on the crystal's structure and ground state.", "Another structure of this formula, one built by analogy with a form of Sc₃Hf₂, in space group C2/c, lies 17 meV per atom below the crystal.", "The magnetic order is undecided, since the lowest states are too close to rank with confidence."]}, "run_times": {"this_property": ["Our DFT code, r²SCAN single point with Bader charges (10 atoms, 432 k-points, spin-polarised): 55 s on 16 vCPUs (AMD EPYC)."]}}